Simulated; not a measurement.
{"formula": "MoSeS", "space_group": "R3m", "property": "point defect", "of": {"defect": "F on S's site"}, "method": {"name": "r²SCAN+rVV10 supercell at one k-point, searched from several starting structures in PBEsol, corrected for its size, and set against HSE06's band edges", "program": "VASP 6.6.1, with our DFT code for the band edges and the permittivity, and pydefect 0.10.1 for the correction", "known_error": "Twenty donors' levels were 0.15 eV from measured ones on average, but the seven deeper than 0.1 eV were 0.4 off and the worst 1.4; formation energies were 0.5 eV off for Schottky and Frenkel pairs, nearly all in halides, and a like calculation of neutral oxygen vacancies was 0.8 eV off."}, "notes": ["Charges from +1 to −1 were calculated, in a supercell of 48 atoms whose images lie 9.8 Å apart. There, at one mean-value k-point, away from Γ, VASP relaxed eight defect structures with PBEsol, and then, with r²SCAN+rVV10, the best at each charge that the defect held. A relaxation stops, often at its first step in the second functional, once it is predicted to gain under 4 meV more in the first or 8 meV in the second, and that gain is counted. One that runs out of steps may have up to 50 meV left. The size correction (after Kumagai and Oba) uses a static permittivity of 6.6 to 16.0 by axis.", "F₂ is taken as no richer than at 1000 K and 1 bar, and all else is at 0 K."], "caution": "Some of these results are doubtful; see the notes after them.", "structure": {"cell": {"a": 3.241, "c": 19.07}, "sites": [["Mo", "3a", 0, 0, 0], ["Se", "3a", 0, 0, 0.2447], ["S", "3a", 0, 0, 0.4131]], "relaxed_in": "r²SCAN+rVV10", "starting_structure": "a calculated one from the Open Quantum Materials Database"}, "values": {"host_band_gap_eV": 1.38, "stable_charges": [1, 0, -1], "transition_levels": [{"charges": "+1/0", "above_valence_band_eV": 0.78, "below_conduction_band_eV": 0.59}, {"charges": "0/-1", "above_valence_band_eV": 1.28, "below_conduction_band_eV": 0.09}], "formation_energy_with_fermi_level_at_valence_band_top_eV": {"+1": 0.72, "0": 1.5, "-1": 2.78}, "formation_energy_with_fermi_level_in_mid_gap_eV": 1.41, "growth_for_these_energies": {"favours_the_defect": "most", "chemical_potentials_from_elements_at_0_K_eV": {"F": -3.47, "S": -1.49}, "in_equilibrium_with": ["the phases into which the crystal would decompose, in its place", "elemental Mo", "solid Mo₃Se₄S₂ from our own calculations", "solid MoF₃ from the Materials Project"]}, "unpaired_electrons": {"+1": 0, "0": 1, "-1": 0}, "capture_of_a_carrier": {"charge_before": 0, "captures": "hole", "zero_phonon_line_eV": 0.78, "relaxation_energy_eV": 0.35, "mean_phonon_energy_meV": 22, "huang_rhys_factor": 16.0, "classical_barrier_to_nonradiative_capture_eV": 0.14, "emission_peak_if_radiative_eV": 0.44, "emission_width_at_300_K_eV": 0.32}}, "ground_state": {"method": "r²SCAN+rVV10", "program": "our DFT code", "energy_above_hull_meV_per_atom": 7, "magnetic_order": "none"}, "notes_on_the_results": {"notes": ["Aligned by the mean electrostatic potential, HSE06's valence-band top lies 0.24 eV below r²SCAN+rVV10's, and its conduction-band bottom 0.19 eV above r²SCAN+rVV10's, whose gap is 0.94 eV with the supercell's settings. Unless it is said below, a deep level stays put while those edges move, so its depth changes by that edge's shift.", "At a charge of +1, it has 3 Mo at 2.23 Å, where S had 3 Mo at 2.41 Å, and lies 0.3 Å off the site. At a charge of 0, with one unpaired electron and 66% of the atoms' spin on one Mo, it has 2 Mo at 2.17 Å, where S had 3 Mo at 2.41 Å (of which 1 Mo is now 2.70 Å away), and lies 0.4 Å off the site. At a charge of −1, it has 2 Mo at 2.18 Å, where S had 3 Mo at 2.41 Å (of which 1 Mo is now 2.98 Å away), and lies 0.5 Å off the site.", "These energies put the crystal 7 meV per atom above its competing phases of other formulas, which is within the functional's error, so it is taken as level with them, which narrows the chemical potentials' range or fixes them.", "At a charge of 0 the defect can capture a hole from the valence-band top, which frees 0.78 eV. The atoms then move, by 2.6 amu^½ Å in mass-weighted distance, and give 0.35 eV to phonons, so the emission peaks at 0.44 eV. By the forces that set off that motion, the phonons' mean energy is 22 meV, and so the Huang–Rhys factor is 16. That makes the band 0.20 eV wide at half its height in the cold, and 0.32 eV at 300 K. The two states' parabolas cross 0.14 eV up, which is the classical barrier to capture without light. Any error in HSE06's gap passes into these energies. Stiff modes rule the phonons' mean energy, so the Huang–Rhys factor is a lower bound. In our tests in GaN, this method's emission peaks were 0.15 to 0.9 eV too low.", "The level (0/−1) lies inside r²SCAN's own conduction band, and would leave the gap if it moved with that edge to HSE06's. The level (0/−1) lies so near the conduction-band bottom that the charge −1 may not be stable. Only the nearest neighbours are listed, so longer bonds may be left out.", "The remaining notes are on the crystal's structure and ground state.", "At its size, the gap in r²SCAN+rVV10 is typically 20 to 40% too narrow, by our tests, and can be under half the real one."]}, "run_times": {"this_property": ["Our DFT code, r²SCAN single point, 2 runs (3 atoms): 3 s (196 k-points) and 4 s (722 k-points) on 4 vCPUs (AMD EPYC).", "Our DFT code, r²SCAN single point with band energies, 3 runs (3 atoms): from 4 s (196 k-points, bands at 37 k-points) to 6 s (432 k-points, bands at 4 k-points) on 4 vCPUs (AMD EPYC), summing to 16 s.", "Our DFT code, HSE06 single point with band energies (3 atoms, 432 k-points, bands at 3 k-points): 39 s on 16 vCPUs (AMD EPYC).", "Our DFT code, r²SCAN DFPT Γ-point phonons, permittivity and Born charges with their ground state (3 atoms, 338 k-points, further k-points of its own for the field's response): 28 s on 4 vCPUs (AMD EPYC).", "pydefect, finite-size charge corrections, 12 runs: 2 to 3 s each on 4 vCPUs (AMD EPYC), summing to 32 s.", "Its runs, timed or not, include those on the perfect crystal, and any on an element, but not those behind its hull of competing phases."]}}